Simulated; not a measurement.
{"formula": "CsDyMnCl6", "space_group": "P312", "property": "effective masses", "method": {"name": "r²SCAN+U+rVV10 without spin–orbit coupling or phonons, as the bare bands' conductivity masses, averaged over each edge's carriers at 300 K", "program": "Our DFT code and BoltzTraP2 26.3.1"}, "notes": ["A carrier's mass is the harmonic mean over directions.", "The distance to the next band is the least at one k-point, among the states within 0.1 eV of the edge.", "A density-of-states mass is that of one band with both spins which would hold as many carriers.", "Real 4f levels, which are left out, can lie within the gap, and then take the place of a band edge.", "The moments are held in their order, which a real crystal may have lost at 300 K. Another order, even of nearly the same energy, can halve or double a heavy mass.", "These masses can depend strongly on the U, and with the same U two codes differed by a quarter in one of our tests. Real carriers in such a crystal may hop as small polarons, which are left out.", "Coordinates of k are in the reciprocal axes of the conventional cell.", "The remaining notes are on the crystal's structure and ground state.", "Dy is calculated as trivalent, with its 4f electrons held in the core, so their moment and levels are left out. Its PAW file is pslibrary's, regenerated with an added f projector that was set by agreement with VASP.", "In our tests on five chlorides and bromides, the gap in r²SCAN with a U was up to 1.5 eV too narrow.", "r²SCAN+U+rVV10 can choose the wrong magnetic order, or give one to a crystal that really has none."], "caution": "Some of these results are doubtful; see the notes after them.", "values": {"electron_mass_mₑ": 5.9, "electron_masses_by_direction_mₑ": {"in the ab plane": 4.3, "along c": 22}, "electron_density_of_states_mass_mₑ": 7.5, "effective_density_of_conduction_states_at_300_K_per_cm3": 5.1e+20, "conduction_bottom_at": "near k = (0.33, 0.33, 0.33)", "distance_to_the_next_conduction_band_of_its_spin_eV": 0.01, "distance_to_the_conduction_bottom_of_the_other_spin_eV": 0.06, "hole_mass_mₑ": 12, "hole_masses_by_direction_mₑ": {"in the ab plane": 10, "along c": 17}, "hole_density_of_states_mass_mₑ": 9.6, "effective_density_of_valence_states_at_300_K_per_cm3": 7.4e+20, "valence_top_at": "near k = (0, 0, 0.11)", "distance_to_the_next_valence_band_of_its_spin_eV": 0.0, "distance_to_the_valence_top_of_the_other_spin_eV": 1.05}, "structure": {"cell": {"a": 6.726, "c": 7.639}, "sites": [["Cs", "1a", 0, 0, 0], ["Dy", "1d", "1/3", "2/3", 0.5], ["Mn", "1f", "2/3", "1/3", 0.5], ["Cl", "6l", 0.3791, 0.0099, 0.3047]], "relaxed_in": "r²SCAN+U+rVV10 (U = 1.7 eV on Mn)", "starting_structure": "a calculated one from the Alexandria database"}, "ground_state": {"method": "r²SCAN+U+rVV10", "program": "our DFT code", "energy_above_hull_meV_per_atom": 45, "magnetic_order_without_4f_moments": "ferromagnetic", "kind_of_order_is_decided_in_this_method": false}, "notes_on_the_results": {"notes": ["The remaining notes are on the crystal's structure and ground state.", "The magnetic order is undecided, since the lowest states are too close to rank with confidence.", "The gap depends on the order: in r²SCAN+U+rVV10 and on the same k-points, another state, with opposed spins and no net moment, has a gap that is 0.07 eV wider."], "on_the_method": {"known_error": "We have no test on magnets or on bands as narrow as its electrons' and holes', whose masses depend strongly on the functional and the U, and whose real carriers often hop as small polarons."}}, "run_times": {"this_property": ["Our DFT code, r²SCAN+U+rVV10 single point with band energies, 6 runs (9 atoms, 192 k-points, spin-polarised): from 12 s (bands at 2 k-points) to 2.0 min (bands at 320 k-points) on 16 vCPUs (Intel Xeon), summing to 5.1 min.", "BoltzTraP2, band interpolation and Boltzmann transport (9 atoms, 8 bands, 261 irreducible k-points): 8 s on 4 vCPUs (AMD EPYC).", "Together these used 83 vCPU-minutes."]}}